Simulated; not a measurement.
{"formula": "TlInGa2I4", "space_group": "P2/m", "property": "Bader charges", "method": {"name": "r²SCAN+rVV10, with Bader's analysis of the density", "program": "our DFT code", "known_error": "In our tests on over 100 crystals, our DFT code's and VASP's mean charges of an element differed by 0.01 e in the median, and by about 0.3 e at most, in perchlorates, where our DFT code's match a calculation with all the electrons."}, "notes": ["A Bader charge is not an oxidation state: in a salt it's usually smaller, and in an alloy it also counts how the atoms share the space.", "Our own script averages the atoms' charges, and gives any maximum of the density on a bond between two like atoms of a non-metal or metalloid to those atoms.", "The values leave out spin–orbit coupling.", "The remaining notes are on the crystal's structure and ground state.", "Without spin–orbit coupling, the gap in r²SCAN+rVV10 of a halide of Tl or Pb is typically about 10% too narrow.", "With spin–orbit coupling a gap in r²SCAN+rVV10 is usually too narrow, so it needn't be nearer the real one than the gap without."], "values": {"mean_charges_e": {"Tl": 0.57, "In": 0.62, "Ga": 0.56, "I": -0.58}, "mean_basin_volumes_Å3": {"Tl": 33.0, "In": 31.9, "Ga": 24.7, "I": 46.9}}, "structure": {"cell": {"a": 8.159, "b": 4.712, "c": 8.308, "beta": 109.12}, "sites": [["Tl", "1a", 0, 0, 0], ["In", "1e", 0.5, 0.5, 0], ["Ga", "1f", 0, 0.5, 0.5], ["Ga", "1g", 0.5, 0, 0.5], ["I", "2m", 0.2454, 0, 0.7319], ["I", "2n", 0.2579, 0.5, 0.2694]], "relaxed_in": "r²SCAN+rVV10", "starting_structure": "a calculated one from the Alexandria database"}, "ground_state": {"method": "r²SCAN+rVV10", "program": "our DFT code", "energy_above_hull_meV_per_atom": 111, "magnetic_order": "none"}, "run_times": {"this_property": ["Our DFT code, r²SCAN+rVV10 single point with Bader charges (8 atoms, 120 k-points): 45 s on 4 vCPUs (Intel Xeon)."]}}